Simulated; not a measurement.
{"formula": "C12H36Cl3CrO6S6", "space_group": "R-3", "property": "effective masses", "method": {"name": "r²SCAN+rVV10 without spin–orbit coupling or phonons, as the bare bands' conductivity masses, averaged over each edge's carriers at 300 K", "program": "The DFT code and BoltzTraP2 26.3.1"}, "notes": ["A carrier's mass is the harmonic mean over directions.", "The distance to the next band is the least at one k-point, among the states within 0.1 eV of the edge.", "A density-of-states mass is that of one band with both spins which would hold as many carriers.", "The moments are held in their order, which a real crystal may have lost at 300 K. Another order, even of nearly the same energy, can halve or double a heavy mass.", "Values are capped at 50 mₑ. A heavier mass is only rough, and the interpolation's noise can make it far too light.", "Coordinates of k are in the reciprocal axes of the conventional cell.", "The remaining notes are on the crystal's structure and ground state.", "Without a U, the gap in r²SCAN+rVV10 of a compound with moments on an open d shell can be several times too narrow.", "r²SCAN+rVV10 can choose the wrong magnetic order, or give one to a crystal that really has none."], "caution": "Some of these results are doubtful; see the notes after them.", "structure": {"cell": {"a": 10.494, "c": 20.639}, "sites": [["Cr", "3a", 0, 0, 0], ["H", "18f", 0.0175, 0.2544, 0.6809], ["H", "18f", 0.0147, 0.8047, 0.1871], ["H", "18f", 0.0429, 0.6275, 0.4833], ["H", "18f", 0.0488, 0.4368, 0.9588], ["H", "18f", 0.0345, 0.2602, 0.4925], ["H", "18f", 0.0448, 0.8539, 0.3909], ["C", "18f", 0.0153, 0.7474, 0.3693], ["C", "18f", 0.0235, 0.7247, 0.1561], ["O", "18f", 0.0416, 0.1725, 0.9463], ["S", "18f", 0.0543, 0.5801, 0.7456], ["Cl", "3b", 0, 0, 0.5], ["Cl", "6c", 0, 0, 0.2501]], "relaxed_in": "r²SCAN+rVV10", "starting_structure": "a measured one from the Crystallography Open Database"}, "values": {"electron_mass_mₑ": "over 50", "electron_masses_by_direction_mₑ": {"in the ab plane": "over 50", "along c": "over 50"}, "electron_density_of_states_mass_mₑ": 17, "effective_density_of_conduction_states_at_300_K_per_cm3": 1.7e+21, "conduction_bottom_at": "zone-boundary point k = (0, 0.5, 1)", "distance_to_the_next_conduction_band_of_its_spin_eV": 0.0, "distance_to_the_conduction_bottom_of_the_other_spin_eV": 0.26, "hole_mass_mₑ": 34, "hole_masses_by_direction_mₑ": {"in the ab plane": 47, "along c": 22}, "hole_density_of_states_mass_mₑ": 9.6, "effective_density_of_valence_states_at_300_K_per_cm3": 7.5e+20, "valence_top_at": "near k = (0.25, 0, 0.04)", "distance_to_the_next_valence_band_of_its_spin_eV": 0.15, "distance_to_the_valence_top_of_the_other_spin_eV": 0.17}, "ground_state": {"method": "r²SCAN+rVV10", "program": "dft", "energy_above_hull_meV_per_atom": 128, "magnetic_order": "ferromagnetic", "kind_of_order_is_decided_in_this_method": false}, "notes_on_the_results": {"notes": ["The conduction band comes within 0.02 eV of its bottom at Γ too.", "Electrons, whose edge lies at the zone-boundary point k = (0, 0.5, 1): 180 mₑ in the ab plane and 160 along c, with a harmonic mean of 170. Their band comes within 0.02 eV of that edge at Γ, where the gap counts as direct. Their density-of-states mass, that of one band with both spins which would hold as many carriers as all their valleys do, is 16.8 mₑ. At the edge's own wavevector, the next band of its spin lies 0.02 eV higher. Among the states within 0.1 eV of the edge, that vertical distance falls to zero. The other spin's edge lies about 0.26 eV higher.", "The valence band comes within 0.02 eV of its top at Γ too.", "The interpolation failed our checks on a uniform k-mesh of 80 points, so these masses are from one of 324, with any finer points near the band edges.", "The remaining notes are on the crystal's structure and ground state.", "The magnetic order is undecided, since the lowest states are too close to rank with confidence. The spins lie 9.2 Å or more apart and hardly couple, so they would be paramagnetic at all but the lowest temperatures."], "on_the_method": {"known_error": "We have no test on magnets or on crystals of molecules or on bands as narrow as its electrons' and holes', whose masses depend strongly on the functional, and whose real carriers often hop as small polarons."}}, "run_times": {"this_property": ["r²SCAN+rVV10 single point with band energies, 10 runs (64 atoms, 4×4×4 k-mesh, spin-polarised): from 17 s (bands at 1 k-point) to 3.5 min (bands at 320 k-points) on 16 vCPUs, summing to 14 min.", "BoltzTraP2, band interpolation and Boltzmann transport, 2 runs (64 atoms, 19 bands): 5 s (19 irreducible k-points) and 6 s (134 irreducible k-points) on 4 vCPUs (AMD EPYC).", "Together these used 3.8 vCPU-hours."]}}